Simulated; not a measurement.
{"formula": "AcRePO", "space_group": "P4/nmm", "property": "electric field gradients and quadrupole couplings", "method": {"name": "r²SCAN", "program": "dft", "known_error": "In our tests on 74 crystals, 83 quadrupole couplings of various elements lay typically 10% from the measured ones, and within 25% four times in five, though small ones can be far off."}, "notes": ["The gradients are for atoms at rest. Vzz is the tensor's principal value of largest size. A coupling is the size of eQVzz/h, for the isotope's tabulated quadrupole moment Q (Stone, IAEA, INDC(NDS)-0833, 2021). The gradients are calculated with harder PAW data than usual, which can change the gradients at elements other than Re by about a tenth.", "Spin–orbit coupling is left out, which can move the gradients at and beside Re. In our tests it moved some heavy elements' by next to nothing, and Bi's in Bi₂Se₃ by over half."], "caution": "Some of these results are doubtful; see the notes after them.", "values": {"sites": {"Ac": {"Vzz_1e21_V_per_m2": -7.9, "asymmetry": 0.0}, "Re": {"Vzz_1e21_V_per_m2": 24.0, "asymmetry": 0.0, "Vzz_axis": "along c", "isotope": "187Re", "quadrupole_coupling_size_MHz": 1126, "highest_NQR_line_MHz": 338}, "P": {"Vzz_1e21_V_per_m2": -3.32, "asymmetry": 0.0}, "O": {"Vzz_1e21_V_per_m2": 1.43, "asymmetry": 0.0, "isotope": "17O", "quadrupole_coupling_size_MHz": 0.888, "highest_NQR_line_MHz": 0.266}}}, "structure": {"origin_choice": 2, "cell": {"a": 4.029, "c": 9.282}, "sites": [["Ac", "2c", 0.25, 0.25, 0.3536], ["Re", "2a", 0.75, 0.25, 0], ["P", "2c", 0.25, 0.25, 0.8572], ["O", "2b", 0.75, 0.25, 0.5]], "relaxed_in": "r²SCAN", "starting_structure": "a calculated one from the Open Quantum Materials Database"}, "ground_state": {"method": "r²SCAN", "program": "dft", "energy_above_hull_meV_per_atom": 17, "magnetic_order": "none"}, "notes_on_the_results": {"notes": ["By Löwdin's projections, Re's d orbitals hold 6.17 electrons, and dxy + dx²−y² − (dxz + dyz)/2 − dz² is −0.19, with z along the axis of Vzz. These counts move charge from anions to cations, so they compare only between sites with like neighbours, and to about 0.03 electron. A positive imbalance makes Vzz more positive, but uneven p orbitals, which aren't counted, often outweigh it.", "At Ac, P and O, a coarser mesh of k-points may change the gradient by up to a quarter, or by 0.04 × 10²¹ V/m² where it is small."]}, "run_times": {"this_property": ["r²SCAN single point with electric field gradients (8 atoms, 2,700 k-points, 800 eV cutoff): 34 s on 16 vCPUs (Intel Xeon).", "r²SCAN single point with electric field gradients (8 atoms, 1,210 k-points, 800 eV cutoff): 87 s on 4 vCPUs (Intel Xeon).", "r²SCAN single point (8 atoms, 576 k-points): 18 s on 4 vCPUs (Intel Xeon).", "Together these used 16 vCPU-minutes."]}}